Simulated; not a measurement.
{"formula": "Ca2Ni16In", "space_group": "R3m", "property": "electric field gradients and quadrupole couplings", "method": {"name": "r²SCAN", "program": "our DFT code", "known_error": "In our tests on 74 crystals, none a known magnet or with a U, 83 quadrupole couplings lay typically 10% from the measured ones, but small ones can be far off, and in four salts with nearly degenerate d orbitals Fe's Mössbauer splittings were mostly 1.6 to 3 times too large."}, "notes": ["The gradients are for atoms at rest. Vzz is the tensor's principal value of largest size. A coupling is the size of eQVzz/h, for the isotope's tabulated quadrupole moment Q (Stone, IAEA, INDC(NDS)-0833, 2021). A site's number counts its element's sites in the structure's order.", "Spin–orbit coupling is left out, which can move the gradients at and beside In. In our tests it moved some heavy elements' by next to nothing, and Bi's in Bi₂Se₃ by over half.", "The gradients are those of the magnetic state, whose order, uneven filling of the orbitals or slight distortion can give a site a gradient or an asymmetry that the structure's symmetry forbids. Where it makes a site's atoms differ, the largest is given. An NQR line leaves out the hyperfine field of that order, which would split it.", "The remaining notes are on the crystal's structure and ground state.", "r²SCAN can give a metal moments that are too large, or that the real one lacks, and can choose the wrong order."], "caution": "Some of these results are doubtful; see the notes after them.", "structure": {"cell": {"a": 8.344, "c": 12.058}, "sites": [["Ca", "3a", 0, 0, 0], ["Ca", "3a", 0, 0, 0.3041], ["Ni", "3a", 0, 0, 0.5399], ["Ni", "9b", 0.1624, 0.8376, 0.4811], ["Ni", "9b", 0.1684, 0.8316, 0.137], ["Ni", "9b", 0.1679, 0.8321, 0.8264], ["Ni", "18c", -0.0003, 0.2976, 0.6469], ["In", "3a", 0, 0, 0.7444]], "relaxed_in": "r²SCAN", "starting_structure": "a calculated one from the Alexandria database"}, "values": {"sites": {"Ca1": {"Vzz_1e21_V_per_m2": 2.11, "asymmetry": 0.0, "isotope": "43Ca", "quadrupole_coupling_size_MHz": 2.09, "highest_NQR_line_MHz": 0.447}, "Ca2": {"Vzz_1e21_V_per_m2": 1.29, "asymmetry": 0.0, "isotope": "43Ca", "quadrupole_coupling_size_MHz": 1.27, "highest_NQR_line_MHz": 0.272}, "Ni1": {"Vzz_1e21_V_per_m2": -0.49, "asymmetry": 0.0, "isotope": "61Ni", "quadrupole_coupling_size_MHz": 1.91, "highest_NQR_line_MHz": 0.953}, "Ni2": {"Vzz_1e21_V_per_m2": 0.27, "asymmetry": 0.27, "isotope": "61Ni", "quadrupole_coupling_size_MHz": 1.04, "highest_NQR_line_MHz": 0.528}, "Ni3": {"Vzz_1e21_V_per_m2": 0.99, "asymmetry": 0.37, "isotope": "61Ni", "quadrupole_coupling_size_MHz": 3.87, "highest_NQR_line_MHz": 1.98}, "Ni4": {"Vzz_1e21_V_per_m2": -0.89, "asymmetry": 0.66, "isotope": "61Ni", "quadrupole_coupling_size_MHz": 3.47, "highest_NQR_line_MHz": 1.86}, "Ni5": {"Vzz_1e21_V_per_m2": 0.69, "asymmetry": 0.32, "isotope": "61Ni", "quadrupole_coupling_size_MHz": 2.72, "highest_NQR_line_MHz": 1.38}, "In": {"Vzz_1e21_V_per_m2": 4.79, "asymmetry": 0.0, "Vzz_axis": "along c (towards a neighbouring Ni)", "isotope": "115In", "quadrupole_coupling_size_MHz": 89.4, "highest_NQR_line_MHz": 14.9}}}, "ground_state": {"method": "r²SCAN", "program": "our DFT code", "energy_above_hull_meV_per_atom": 40, "magnetic_order": "ferromagnetic"}, "notes_on_the_results": {"notes": ["By Löwdin's projections, In's p orbital along the axis of Vzz holds 0.84 electrons, and the two across it 0.91 each on average. These counts move charge from anions to cations, so they compare only between sites with like neighbours, and to about 0.03 electron. In our tests an imbalance of under 0.2 electron followed the gradient poorly.", "The gradient at Ni1, Ni2, Ni3, Ni4 and Ni5 is less sure than the known error says. In our repeats of gradients over 0.3 × 10²¹ V/m² that passed our other checks, our DFT code's and VASP's sizes differed by over a quarter at 17 of 48 sites of Ni and 12 of 44 of Ir, against 4% of all others.", "At Ca1, Ca2, Ni1, Ni2, Ni3, Ni4 and Ni5, a coarser mesh of k-points may change the gradient by up to a quarter, or by 0.04 × 10²¹ V/m² where it is small."]}, "run_times": {"this_property": ["Our DFT code, r²SCAN single point with electric field gradients, 2 runs (19 atoms, spin-polarised): 70 s (400 k-points) and 7.8 min (864 k-points) on 16 vCPUs.", "Our DFT code, r²SCAN single point (19 atoms, 400 k-points, spin-polarised): 5.0 min on 16 vCPUs (Intel Xeon).", "Together these used 3.7 vCPU-hours."]}}